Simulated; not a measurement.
{"film": "amorphous In–Ga–Zn oxide (In:Ga:Zn = 3:2:1)", "defect": "a proton", "series": "Protons in whole cells of amorphous In–Ga–Zn oxides, from film to film", "method": "Plane-wave PAW DFT in our DFT code, at the one k-point (¼, ¼, ¼) and at the film's own fixed lattice. r²SCAN found the structures, with the middle of a smooth cutoff at 330 eV in the searches and then at 540 eV. HSE06, DD-PBE0 and HISS are single points at those structures, at 510 eV. DD-PBE0 has 1/ε∞ = 0.267 of exact exchange, by the film's calculated ε∞, and HISS is a double range-separated hybrid. An even number of electrons was relaxed without spin, and then tested for a lower magnetic state in r²SCAN, but not in the hybrids. \"HSE06, relaxed\" has each structure converged again in HSE06. The search alone was at the k-point (½, ½, ½). A site is named by the metals about its O in the perfect film. The proton was relaxed from three starts on every O, and from more on the lower ones, with no anneal of the film. The hydride was relaxed in holes throughout the cell, and again about the lowest. A minimum or a hop wasn't kept if its atoms that move over 0.5 Å are 20 or more, and form a chain across the cell, and so join their own images. A glass can relax for good when it's disturbed. So at low or limiting minima the defect was undone and the film relaxed, and any gain of over 0.05 eV was added back there, and at each minimum that is nearer to that film than to the first. That test can miss a gain, so a low site may still owe some of its depth to one. It can also find a gain that a form hadn't taken, which puts that form too high. At −1, H was also searched throughout the cell as a hydroxyl beside two electrons that metals trap, mostly by drawing two metals together as the O between them made way. That search was at (¼, ¼, ¼), and passed over any form whose undoing left the glass itself lower. Each such form has its own correction for images. It had no hops, so how fast it arises is unknown. The table's energies are r²SCAN single points at 540 eV on the search's structures. An O's lowest minimum may also be one that the search for hops came upon, and the low sites were searched hardest. The cell's lowest were relaxed again at 540 eV. A linear fit of ours, of the hybrids' energies to interatomic distances, then picked any further minima of charge +1 that a hybrid might put under the lowest, and up to three of those were converged too. One was passed over if it lay in another relaxed film, or if its own or a neighbour's undoing showed a gain in r²SCAN, or by that fit one of over half its depth in a hybrid. No value is the fit's. A formation energy has the Fermi level at the same method's conduction edge, with the atoms at rest, counts O from ½O₂ and H from ½H₂, and has Kumagai and Oba's correction for a charge's images, as the mean over the cell's converged structures at that charge. The level is the Fermi level at which the lowest forms that were found at the two charges tie, wherever they lie in the cell. It's counted from that edge, so one in the gap is negative. Lengths, charges and harmonic wavenumbers are r²SCAN's. In, Ga and Zn count as bonded to O within 2.65, 2.35 and 2.5 Å, and to H within 2.45, 2.2 and 2.25. A bond to O is broken or made if it passes that by 0.15 Å on both sides.", "film's_making": "The film is modelled by 8 cubic, periodic and stoichiometric cells of 174 atoms, with no surface and no hydrogen of their own. A learned potential cooled each from a melt, at 10 K/ps from 1,900 to 700 K, at no pressure. r²SCAN relaxed the cells to zero pressure, though a cube keeps a shear stress of about 1 GPa, and aged them: it put a vacancy (neutral, and +2) or a proton at each O, or a hydride beside each metal atom, relaxed, undid that and relaxed again, and kept any form that was over 0.04 eV lower with no O–O or metal–metal bond. A wider search can still find lower ones. A sputtered or ALD film isn't made so, and its structure may differ.", "known_errors": "In six cells of different compositions, r²SCAN's search for the proton went on with more starts at every O and about 70% more hops, which lowered the lowest site in one, by 0.06 eV. An anneal by a learned potential, of 32 ps at up to 900 K, then led to a deeper site in two, by 0.12 and 0.18 eV (9 and 15% of the long-range barrier), or in all six, by up to 0.5, if changes that span the cell count. None of those cells was of lowered density. Some of a site's depth in a hybrid may be a gain of the film's that r²SCAN lacks. The remaining tests were of defects at single sites in such films. Forms in five compositions were relaxed again in cells eight times as large, in r²SCAN at the lower cutoff and with no new search. Some bare vacancies then gave their electrons to the band, and fell by 0.4 to 1.5 eV (30% of r²SCAN's gap or more), so the small cell can hold forms that a film wouldn't. They were all three neutral ones whose filled level lay within 0.3 eV of the conduction edge, three of 13 from there to 0.7, and seven of nine at +1 within 0.6, but none of 13 deeper forms. With electrons kept at the defect, 39 levels moved by 0.05 eV (root mean square; 4% of that gap), and 81 formation energies by 0.06, but 20 others, in which more than five atoms move over 0.5 Å, by 0.18 (15%). At the same structures, 16 r²SCAN levels differed in VASP by 0.04 eV, and 40 formation energies by 0.07 (root mean squares; 3 and 5% of the gap). From each method's conduction edge, 29 levels lay on average 0.57 eV higher in r²SCAN than in the RPA with G₀W₀'s edge, and 0.40 higher in HSE06 (19 and 14% of G₀W₀'s gap). DD-PBE0's and HISS's differed from the RPA's by 2 and 5% of it (root mean squares), though their gaps are 17% wider. Those tests were made before the hydroxyl was searched at −1. With about twice the starts its energy stayed within 0.05 eV at 17 of 24 sites, fell at six, by up to 0.3 eV (about 25% of r²SCAN's gap), and rose at one, by 0.4. A site then also starts from the whole cell's other minima, which lowered about one in eight, by a median of 0.3 eV and up to 1.2. Others may be missed by as much. In cells eight times as large, 20 forms with two electrons trapped beside one H were relaxed again too. Five of the nine whose filled level lay over r²SCAN's conduction edge or within 0.3 eV of it gave them to the band, but none of 11 deeper ones. With their electrons kept, their levels moved by 0.05 eV (root mean square; 3% of r²SCAN's gap). With the hydroxyl, 13 r²SCAN levels differed in VASP by 0.02 eV (2% of the gap), and 11 lay on average 0.57 eV over the RPA's, HSE06's 0.36 over, DD-PBE0's 0.04 under and HISS's 0.06 over (19, 12, 1 and 2% of G₀W₀'s gap). The correction for images puts its whole charge at the H, which by a model of two point charges lowers its level by about 0.02 eV.", "lab_check": "We found no measured thermodynamic level or formation energy of this defect in an amorphous film, so those and their trends with composition are unchecked. r²SCAN and HSE06 make H a shallow donor in crystalline ZnO, In₂O₃ and β-Ga₂O₃, as H or muonium is observed to be, while DD-PBE0 and HISS put its (+1/−1) level 0.3 eV under β-Ga₂O₃'s conduction edge. In dense amorphous InGaZnO₄ each method makes the lowest H⁺ stabler than the lowest H⁻ up to the conduction edge, in all eight cells, and in HSE06 no neutral atom was stable at any of 58 sites, as measured carriers and muons imply. A hydroxyl beside two trapped electrons, which was searched after that check, is stabler than the cell's lowest H⁺ at the edge in one of them in DD-PBE0 and HISS, and in none in r²SCAN or HSE06. With no bar set, H⁻'s filled level there (at the 50 or so sites where it stood out from the valence band) was on average 27% shallower in HSE06 than a measured state that grows with H but may be OH's, and 3 to 6% deeper in HISS and DD-PBE0. Five of hydrogen's harmonic wavenumbers in crystalline ZnO and In₂O₃ were 5.3% from measured ones in r²SCAN (root mean square, with the stretches' anharmonicity taken out), which just misses our bar of 5%. HSE06's gap of amorphous InGaZnO₄ is 21% under measured ones, and DD-PBE0's and HISS's are 8 to 9% over.", "cell": {"name": "cell 5", "atoms": "In36 Ga24 Zn12 O102", "side_Å": 12.98, "film's_density_g/cm³": 6.15, "defects_per_cm³": "5e+20"}, "table_in_r²SCAN": {"columns": "the O and its metals; and at its lowest minimum, H's distances to that O and to the next in Å, the furthest move of an atom of the film in Å, and the energy. Energies are in eV, over the table's lowest.", "rows": ["72 In3GaZn 0.973 2.13 0.5 1.24", "73 In2Ga 0.998 1.64 0.6 0.52", "74 In2Ga 0.977 2.04 0.8 0.01", "75 In2GaZn 0.986 1.70 0.6 0.33", "76 In3 0.977 2.16 0.7 0.38", "77 In3Ga 0.972 2.38 1.5 0.64", "78 InGaZn 1.038 1.49 0.6 0.32", "79 Ga2Zn 1.013 1.60 0.3 0.93", "80 In3 1.000 1.70 0.6 0.11", "81 In3Ga 0.984 1.95 0.6 0.77", "82 InGa2Zn 1.068 1.37 0.5 0.77", "83 InGa2Zn 0.993 1.76 1.1 0.37", "84 In3 1.027 1.53 0.6 0.41", "85 In2Ga2 0.999 1.63 1.3 0.05", "86 InGaZn 0.979 2.02 0.6 0.45", "87 In2Ga 0.986 1.95 0.4 0.37", "88 In2GaZn 1.046 1.50 0.8 1.26", "89 In2Ga 0.989 1.67 0.7 0.57", "90 In2GaZn 0.983 1.81 0.4 1.10", "91 Ga2Zn 0.972 2.25 0.3 0.93", "92 InGaZn 0.996 1.65 1.2 0.61", "93 InGa2 0.986 1.95 1.0 0.80", "94 In2Ga2 0.991 1.73 0.5 0.97", "95 In2GaZn 1.003 1.68 0.5 1.43", "96 In2GaZn 0.985 1.95 0.8 0.50", "97 In3Zn 0.970 2.14 0.8 0.42", "98 In2Ga 0.983 1.87 0.8 0.39", "99 InGa2 1.014 1.53 0.7 0.81", "100 In3Zn 0.986 1.83 0.6 0.22", "101 In3Zn2 0.974 1.97 0.6 0.57", "102 In2GaZn 1.013 1.56 0.7 0.53", "103 In4 0.979 2.04 1.0 1.22", "104 In3Zn 0.993 1.73 0.6 0.69", "105 Ga2Zn 0.973 2.40 1.3 0.53", "106 In3Ga 0.994 1.62 0.6 0.72", "107 In3Zn 1.007 1.63 0.6 0.58", "108 In2Zn 0.969 2.46 0.2 0.23", "109 InGa2Zn 0.974 2.35 0.6 0.42", "110 InGaZn 0.994 1.65 0.8 0.33", "111 In2GaZn 1.029 1.51 0.5 1.21", "112 In2Ga 1.019 1.61 0.4 0.37", "113 In3Ga 0.985 1.73 1.4 0.20", "114 In2Ga 0.993 1.58 1.0 0.28", "115 Ga3 0.983 2.07 0.5 0.51", "116 In2Zn2 0.975 1.95 0.9 0.38", "117 In2GaZn 1.005 1.60 0.8 0.37", "118 In3Ga 0.976 2.02 0.6 0.77", "119 In2Ga 0.972 2.33 0.6 0.38", "120 In2Ga 0.982 2.03 0.3 0.49", "121 In2Ga 0.976 2.11 0.6 0.07", "122 InGa2 0.972 2.19 0.6 0.90", "123 In3Ga 0.984 1.84 0.5 0.46", "124 In3 1.002 1.71 0.8 0.05", "125 In4 0.971 1.88 0.7 0.58", "126 In3GaZn 0.973 2.00 0.7 0.59", "127 In2Ga 0.991 1.85 0.6 0.10", "128 InGaZn 0.978 2.25 0.6 0.89", "129 InGa2 1.004 1.80 0.7 0.82", "130 In3Ga 1.038 1.51 1.4 0.37", "131 InGa2 0.985 1.93 0.6 0.33", "132 InGa2 0.971 1.97 1.0 0.12", "133 In2Ga 0.992 1.70 0.6 0.35", "134 In2Zn2 0.974 2.06 0.9 0.76", "135 In3Ga 0.970 1.95 0.2 1.08", "136 In2Ga 0.980 2.01 0.6 1.04", "138 In2Zn2 1.014 1.60 0.8 0.65", "139 In2Ga 0.994 1.71 0.8 0.83", "140 In3Ga 0.991 1.74 0.5 1.09", "141 In2GaZn 0.976 1.99 1.0 0.37", "142 Ga3 0.968 2.67 0.6 0.74", "143 In2Ga 0.990 1.72 0.6 0.25", "144 InGaZn2 0.975 2.43 0.5 1.36", "145 InGaZn 0.974 2.05 0.6 0.03", "146 In2Ga 0.973 2.23 0.6 0.34", "147 In2Ga2 1.024 1.53 0.6 1.64", "148 In3 0.977 2.42 0.6 0.47", "149 In3Zn 1.069 1.44 0.9 0.78", "150 In3Zn 0.988 1.82 0.7 0.53", "151 In2Ga 1.012 1.67 0.6 0.19", "152 In3Zn 1.004 1.81 1.1 0.95", "153 In3Ga 0.991 1.89 0.6 0.25", "154 In2Zn2 0.982 1.86 0.7 0.42", "155 Ga2Zn 1.008 1.78 0.6 1.17", "156 InGa2Zn 0.997 1.79 0.8 0.41", "157 In3Zn 0.980 1.95 0.6 1.04", "158 In2GaZn 0.971 2.43 0.7 0.97", "159 In3 1.004 1.72 0.6 0.79", "160 GaZn2 1.011 1.71 0.6 0.30", "161 In2Ga2 1.005 1.67 1.1 0.38", "162 In3Ga 1.043 1.43 0.7 0.75", "163 In2GaZn 0.975 2.19 1.0 0.66", "164 In3Ga 0.969 2.49 1.1 0.42", "165 In3Ga 1.006 1.66 0.7 0.75", "166 In2Ga2 1.020 1.57 0.7 0.73", "167 InGaZn 0.977 2.10 0.6 0.50", "168 In2Zn2 0.980 1.85 0.9 0.49", "169 In2Ga 1.013 1.44 1.0 0.32", "170 InGa2 0.982 1.85 0.7 0.58", "171 InGaZn 0.972 1.97 0.6 0.00", "172 In2GaZn 0.978 1.86 0.6 0.39", "173 InGa2 0.973 2.40 0.6 0.41"], "mean_eV": 0.58, "standard_deviation_eV": 0.34, "mean_by_metals_eV": {"In3": "0.37 at 6 sites", "In2Ga": "0.38 at 18 sites", "InGaZn": "0.39 at 8 sites", "InGa2Zn": "0.49 at 4 sites", "In2Zn2": "0.54 at 5 sites", "InGa2": "0.60 at 8 sites", "In3Ga": "0.64 at 13 sites", "In3Zn": "0.65 at 8 sites", "In2Ga2": "0.76 at 5 sites", "In2GaZn": "0.76 at 12 sites", "Ga2Zn": "0.89 at 4 sites"}}, "O_on_which_no_minimum_was_kept": {"In2Ga2": 1}, "cell's_gap_eV": {"r²SCAN": 1.36, "HSE06": 2.47, "DD-PBE0": 3.33, "HISS": 3.4, "HSE06, relaxed": 2.52}, "lowest_at_charge_+1": [{"site": "O 171 (InGaZn)", "its_metals_in_the_perfect_film_(and_how_many_O_each_has)": "Ga at 1.82 Å (4 O), Zn at 1.87 Å (4 O), In at 2.31 Å (6 O)", "hydrogen_is": "a hydroxyl", "hydrogen": [{"nearest_O_Å": 0.972, "next_O_Å": 1.97, "between_those_O_Å": 2.92, "nearest_O's_metals": "Zn at 1.95 Å (4 O), Ga at 1.99 Å (5 O)", "Bader_charge_e": 0.57}], "H's_wavenumbers_cm⁻¹": [3568, 1097, 654], "film's_change": {"furthest_move": "O by 0.56 Å", "move_over_0.5_Å": "1 O", "bonds_broken": "1 In–O", "bonds_made": "1 Ga–O"}, "atoms_within_3.5_Å_xyz": "H 0.00 0.00 0.00; O -0.29 0.88 0.29; O 0.97 -1.69 -0.31; Zn 1.48 1.45 0.87; Ga -2.05 1.33 -0.51; O -2.03 -0.32 -1.46; In -1.14 -2.14 -0.83; O -1.64 -1.48 1.40; O 2.61 0.45 -0.48; O 1.83 0.01 2.19; In -0.03 -0.83 2.74; In 1.76 -0.77 -2.17; O 0.45 0.69 -2.97; O -2.72 1.71 1.18", "formation_energy_eV": {"r²SCAN": -0.98, "HSE06": -0.88, "DD-PBE0": -0.52, "HISS": -0.55, "HSE06, relaxed": -0.84}}, {"site": "O 74 (In2Ga)", "its_metals_in_the_perfect_film_(and_how_many_O_each_has)": "Ga at 1.91 Å (6 O), In at 2.11 Å (6 O), In at 2.17 Å (6 O)", "hydrogen_is": "a hydroxyl", "hydrogen": [{"nearest_O_Å": 0.977, "next_O_Å": 2.02, "between_those_O_Å": 2.96, "nearest_O's_metals": "Ga at 2.08 Å (6 O), In at 2.22 Å (6 O), In at 2.29 Å (6 O)", "Bader_charge_e": 0.6}], "H's_wavenumbers_cm⁻¹": [3480, 900, 837], "film's_change": {"furthest_move": "Ga by 0.75 Å", "move_over_0.5_Å": "1 Ga and 3 O", "bonds_broken": "1 In–O, 2 Ga–O and 1 Zn–O", "bonds_made": "1 In–O and 2 Ga–O"}, "atoms_within_3.5_Å_xyz": "H 0.00 0.00 0.00; O 0.71 -0.16 -0.65; O -1.68 0.73 0.86; In -1.92 1.49 -1.09; O 0.04 2.44 -1.24; Ga 1.72 1.33 -1.70; In -0.06 -1.15 -2.57; In 2.44 -1.54 -0.50; In -0.53 1.63 2.39; O -1.91 -0.19 -2.26; O -0.33 -0.38 3.02; O 1.39 -2.52 1.07; O -1.14 -2.60 -1.26; Zn 1.40 -1.29 2.51; Zn -0.39 -3.08 0.60; O 0.68 0.80 -3.25", "formation_energy_eV": {"r²SCAN": -0.97, "HSE06": -0.73, "DD-PBE0": -0.37, "HISS": -0.31, "HSE06, relaxed": -0.72}, "notes": ["Converging it again in HSE06 moved an atom by 0.4 Å, to the same structure as another site, so the two count once in relaxed HSE06."]}, {"site": "O 74 (In2Ga)", "its_metals_in_the_perfect_film_(and_how_many_O_each_has)": "Ga at 1.91 Å (6 O), In at 2.11 Å (6 O), In at 2.17 Å (6 O)", "hydrogen_is": "a hydroxyl", "hydrogen": [{"nearest_O_Å": 0.977, "next_O_Å": 2.03, "between_those_O_Å": 2.97, "nearest_O's_metals": "Ga at 2.08 Å (6 O), In at 2.22 Å (6 O), In at 2.30 Å (6 O)", "Bader_charge_e": 0.59}], "H's_wavenumbers_cm⁻¹": [3487, 899, 831], "film's_change": {"furthest_move": "Ga by 0.75 Å", "move_over_0.5_Å": "1 Ga and 1 O", "bonds_broken": "1 In–O and 2 Ga–O", "bonds_made": "2 Ga–O"}, "atoms_within_3.5_Å_xyz": "H 0.00 0.00 0.00; O 0.70 -0.17 -0.66; O -1.69 0.72 0.86; In -1.93 1.48 -1.09; O 0.04 2.43 -1.24; Ga 1.72 1.31 -1.70; In -0.07 -1.15 -2.58; In 2.42 -1.57 -0.49; In -0.55 1.61 2.40; O -1.92 -0.19 -2.27; O -0.34 -0.40 3.01; O 1.36 -2.54 1.08; O -1.16 -2.60 -1.27; Zn -0.42 -3.05 0.60; Zn 1.39 -1.30 2.51; O 0.68 0.79 -3.25", "formation_energy_eV": {"r²SCAN": -0.97, "HSE06": -0.74, "DD-PBE0": -0.37, "HISS": -0.31, "HSE06, relaxed": -0.72}}, {"site": "O 74 (In2Ga)", "its_metals_in_the_perfect_film_(and_how_many_O_each_has)": "Ga at 1.91 Å (6 O), In at 2.11 Å (6 O), In at 2.17 Å (6 O)", "hydrogen_is": "a hydroxyl", "hydrogen": [{"nearest_O_Å": 0.98, "next_O_Å": 1.98, "between_those_O_Å": 2.92, "nearest_O's_metals": "Ga at 2.07 Å (6 O), In at 2.22 Å (6 O), In at 2.29 Å (6 O)", "Bader_charge_e": 0.6}], "H's_wavenumbers_cm⁻¹": [3424, 935, 858], "film's_change": {"furthest_move": "Ga by 0.74 Å", "move_over_0.5_Å": "1 Ga", "bonds_broken": "1 Ga–O", "bonds_made": "1 Ga–O"}, "atoms_within_3.5_Å_xyz": "H 0.00 0.00 0.00; O 0.69 -0.19 -0.67; O -1.66 0.69 0.82; In -1.91 1.46 -1.12; O 0.05 2.42 -1.23; Ga 1.72 1.28 -1.70; In -0.09 -1.18 -2.58; In 2.40 -1.61 -0.51; O -1.93 -0.21 -2.29; In -0.69 1.56 2.50; O -0.35 -0.47 3.00; O 1.34 -2.57 1.05; Zn 1.36 -1.34 2.48; O -1.18 -2.62 -1.28; Zn -0.46 -3.07 0.58; O 0.68 0.77 -3.25; O 0.85 2.91 1.75", "formation_energy_eV": {"r²SCAN": -0.94, "HSE06": -0.72, "DD-PBE0": -0.35, "HISS": -0.3, "HSE06, relaxed": -0.69}}, {"site": "O 124 (In3)", "its_metals_in_the_perfect_film_(and_how_many_O_each_has)": "In at 2.05 Å (4 O), In at 2.11 Å (6 O), In at 2.28 Å (6 O)", "hydrogen_is": "a hydroxyl", "hydrogen": [{"nearest_O_Å": 1.001, "next_O_Å": 1.72, "between_those_O_Å": 2.7, "nearest_O's_metals": "In at 2.20 Å (6 O), In at 2.21 Å (5 O)", "Bader_charge_e": 0.61}], "H's_wavenumbers_cm⁻¹": [3041, 1256, 929], "film's_change": {"furthest_move": "O by 0.79 Å", "move_over_0.5_Å": "2 O and 1 In", "bonds_broken": "1 In–O and 1 Zn–O", "bonds_made": "1 In–O"}, "atoms_within_3.5_Å_xyz": "H 0.00 0.00 0.00; O -0.81 0.47 0.35; O 1.34 -0.53 -0.93; In -1.29 1.26 -1.65; In -0.10 1.20 2.30; O 0.65 2.17 -1.50; O 0.20 -0.85 2.78; O -1.39 -0.59 -2.52; Ga 2.24 0.89 -1.86; In 0.49 -1.51 -2.69; O 1.43 2.53 1.54; In -1.89 -1.33 2.35; O -0.65 -2.97 -1.42; Ga 0.87 3.32 -0.07; Zn 0.09 -3.41 0.43; Zn 1.95 -1.70 2.30", "formation_energy_eV": {"r²SCAN": -0.93, "HSE06": -0.84, "DD-PBE0": -0.5, "HISS": -0.6, "HSE06, relaxed": -0.83}}], "lowest_H⁻_at_charge_−1,_from_179_starts": [{"hydrogen_is": "H on metal", "hydrogen": [{"nearest_O_Å": 2.648, "its_metals": "In at 1.85 Å (4 O), In at 2.13 Å (4 O)", "Bader_charge_e": -0.45}], "H's_wavenumbers_cm⁻¹": [1391, 762, 717], "film's_change": {"furthest_move": "O by 0.56 Å", "move_over_0.5_Å": "1 O", "bonds_broken": "1 In–O and 2 Ga–O", "bonds_made": "1 Ga–O"}, "atoms_within_3.5_Å_xyz": "H 0.00 0.00 0.00; In 1.79 0.13 -0.47; In -1.42 -1.41 -0.74; O -0.89 -0.35 -2.47; O 2.15 -0.58 1.46; O 1.24 2.12 -1.08; O -2.74 -0.04 0.12; O -0.06 -2.76 -0.03; Ga -0.08 2.87 -0.06; O -1.37 0.69 2.55; O -1.73 2.44 -0.69; O 2.01 -1.34 -1.91; Ga 0.33 1.38 3.11; O 0.27 2.94 1.77; In -2.79 1.68 1.23", "formation_energy_eV": {"r²SCAN": 1.2, "HSE06": 1.02, "DD-PBE0": 0.64, "HISS": 0.53, "HSE06, relaxed": 0.99}}, {"hydrogen_is": "H on metal", "hydrogen": [{"nearest_O_Å": 2.653, "its_metals": "In at 1.86 Å (4 O), In at 2.13 Å (4 O)", "Bader_charge_e": -0.45}], "H's_wavenumbers_cm⁻¹": [1376, 758, 722], "film's_change": {"furthest_move": "O by 0.56 Å", "move_over_0.5_Å": "1 O", "bonds_broken": "1 In–O and 1 Ga–O", "bonds_made": "1 Ga–O"}, "atoms_within_3.5_Å_xyz": "H 0.00 0.00 0.00; In 1.80 0.13 -0.44; In -1.44 -1.39 -0.73; O 2.11 -0.57 1.50; O -0.94 -0.34 -2.46; O 1.22 2.14 -1.04; O -2.74 -0.01 0.14; O -0.12 -2.77 0.01; Ga -0.09 2.88 -0.03; O 1.95 -1.36 -1.87; O -1.40 0.70 2.59; O -1.74 2.46 -0.66; Ga 0.30 1.38 3.16; O 0.24 2.95 1.81", "formation_energy_eV": {"r²SCAN": 1.21, "HSE06": 1.04, "DD-PBE0": 0.65, "HISS": 0.58, "HSE06, relaxed": 1.01}}], "level_(+1/−1)_with_H⁻_alone_at_−1,_from_the_conduction_edge_eV": {"r²SCAN": 1.09, "HSE06": 0.95, "DD-PBE0": 0.58, "HISS": 0.56, "HSE06, relaxed": 0.92}, "methods_agree_on_its_sign": true, "lowest_hydroxyls_beside_two_trapped_electrons_at_charge_−1,_from_405_starts": [{"hydrogen_is": "a hydroxyl", "hydrogen": [{"nearest_O_Å": 0.969, "next_O_Å": 2.11, "between_those_O_Å": 2.91, "nearest_O's_metals": "In at 2.22 Å (5 O), In at 2.23 Å (5 O)", "Bader_charge_e": 0.58}], "trapped_electrons": {"of_the_highest_filled_level": "In with 5 O has 19% (and gains 0.56 e), In with 5 O has 19% (and gains 0.56 e)", "closest_of_those_metals": "In–In at 2.76 Å, against 3.35 in the perfect film"}, "H's_wavenumbers_cm⁻¹": [3679, 946, 594], "film's_change": {"furthest_move": "O by 2.39 Å", "move_over_0.5_Å": "2 O and 1 In", "bonds_broken": "3 In–O and 1 Ga–O", "bonds_made": "2 In–O"}, "atoms_within_3.5_Å_xyz": "H 0.00 0.00 0.00; O 0.13 0.24 -0.93; O -0.91 0.77 1.74; O 2.52 -0.20 0.68; In 2.32 0.46 -1.25; In -0.68 -1.43 -2.17; O 0.34 -2.58 -0.77; Ga 0.70 1.55 2.31; Ga -1.22 -0.73 2.71; O -0.14 -2.19 2.16; Ga 0.34 3.01 -0.78; In -2.52 1.86 0.28; O 0.96 2.87 0.99; O -1.31 2.69 -1.50; In 1.96 -1.84 2.05; O 1.65 2.37 -1.91", "formation_energy_eV": {"r²SCAN": 0.42, "HSE06": 0.15, "DD-PBE0": -0.23, "HISS": -0.29, "HSE06, relaxed": 0.11}, "notes": ["The film doesn't go back once this form is undone, but in r²SCAN stays 2.56 eV over where it began, which could hide a gain of its own."]}, {"hydrogen_is": "a hydroxyl", "hydrogen": [{"nearest_O_Å": 0.993, "next_O_Å": 1.64, "between_those_O_Å": 2.63, "nearest_O's_metals": "Ga at 1.91 Å (3 O), In at 2.14 Å (5 O)", "Bader_charge_e": 0.61}], "trapped_electrons": {"of_the_highest_filled_level": "In with 4 O has 21% (and gains 0.65 e), Ga with 3 O has 16% (and gains 0.43 e)", "closest_of_those_metals": "In–Ga at 2.57 Å, against 2.92 in the perfect film"}, "H's_wavenumbers_cm⁻¹": [3113, 1212, 886], "film's_change": {"furthest_move": "O by 1.59 Å", "move_over_0.5_Å": "1 O and 1 In", "bonds_broken": "1 In–O and 1 Ga–O", "bonds_made": "1 In–O"}, "atoms_within_3.5_Å_xyz": "H 0.00 0.00 0.00; O 0.54 0.32 0.77; O -0.99 -0.67 -1.13; Ga 0.17 2.19 0.96; In 2.40 -0.74 0.74; In -1.74 -1.99 0.37; O -1.66 2.11 0.46; In 0.58 -1.35 -2.37; O 1.88 -1.92 -0.87; In -2.28 0.95 -1.35; O 1.73 0.65 -2.40; O -2.82 -0.40 1.20; O -0.11 -2.93 1.12", "formation_energy_eV": {"r²SCAN": 0.55, "HSE06": 0.21, "DD-PBE0": -0.16, "HISS": -0.14, "HSE06, relaxed": 0.16}}, {"hydrogen_is": "a hydroxyl", "hydrogen": [{"nearest_O_Å": 0.987, "next_O_Å": 1.88, "between_those_O_Å": 2.85, "nearest_O's_metals": "In at 2.21 Å (5 O), In at 2.28 Å (5 O), In at 2.29 Å (6 O)", "Bader_charge_e": 0.6}], "trapped_electrons": {"of_the_highest_filled_level": "In with 5 O has 16% (and gains 0.54 e), In with 5 O has 13% (and gains 0.35 e), In with 5 O has 7% (and gains 0.17 e)", "closest_of_those_metals": "In–In at 2.96 Å, against 3.32 in the perfect film"}, "H's_wavenumbers_cm⁻¹": [3298, 1115, 903], "film's_change": {"furthest_move": "O by 2.13 Å", "move_over_0.5_Å": "5 O", "bonds_broken": "4 In–O, 1 Ga–O and 1 Zn–O", "bonds_made": "4 In–O and 1 Ga–O"}, "atoms_within_3.5_Å_xyz": "H 0.00 0.00 0.00; O -0.88 -0.15 -0.42; O 1.67 -0.07 0.86; O 0.51 2.37 -0.40; O 0.88 -2.03 -1.12; In -0.90 -2.35 0.19; Ga 0.69 -0.34 2.48; O -0.83 -1.30 2.09; In -0.78 1.53 -1.96; Zn 2.36 1.60 0.00; Ga -0.19 2.56 1.30; In -2.81 0.64 0.31; In 2.31 -2.07 0.46; O 0.45 1.55 2.72; O -1.95 2.01 1.67; O 0.74 0.63 -3.20", "formation_energy_eV": {"r²SCAN": 0.75, "HSE06": 0.6, "DD-PBE0": 0.26, "HISS": 0.42, "HSE06, relaxed": 0.56}, "notes": ["Here, in r²SCAN, the highest filled level lies over the conduction edge or within 0.3 eV of it, so in a larger cell the band may take its electrons.", "The film doesn't go back once this form is undone, but in r²SCAN stays 1.18 eV over where it began, which could hide a gain of its own."]}], "that_level_with_the_lower_of_H⁻_and_a_hydroxyl_beside_two_trapped_electrons_eV": {"r²SCAN": 0.7, "HSE06": 0.52, "DD-PBE0": 0.15, "HISS": 0.15, "HSE06, relaxed": 0.48}, "methods_agree_on_that_one's_sign": true, "notes": ["The defect was undone at 51 minima of charge +1, and the film gained under 0.05 eV at each."], "run_times": ["rough r²SCAN relaxations of a search, in our DFT code, 189 runs (174 to 175 atoms): 57 to 4,491 s each on 4 vCPUs (AMD EPYC, Intel Xeon).", "r²SCAN single points at the search's sites, with the search for lower states, in our DFT code, 5 runs (175 atoms): 611 to 6,647 s each on 8 vCPUs (AMD EPYC, Intel Xeon).", "r²SCAN single points at the search's sites, with the search for lower states, in our DFT code (175 atoms): 12 s on one H100.", "r²SCAN relaxation and single point, in our DFT code, 18 runs (174 to 175 atoms): 168 to 664 s each on 8 vCPUs (AMD EPYC, Intel Xeon).", "single points in HSE06, DD-PBE0, HISS, with the search for lower states, in our DFT code, 28 runs (174 to 175 atoms): 41 to 75 s each on one H100.", "HSE06 relaxation and single point, in our DFT code, 13 runs (174 to 175 atoms): 25 to 32 s each on one H100.", "single points in r²SCAN, HSE06, DD-PBE0, HISS, with the search for lower states, in our DFT code (174 atoms): 139 s on one H100.", "single points in HSE06, with the search for lower states, in our DFT code (174 atoms): 41 s on one H100.", "the whole cell's rough r²SCAN force constants, by finite differences, in our DFT code, 18 runs (175 atoms): 145 to 200 s each on one H100.", "r²SCAN saddle search and single point, in our DFT code, 15 runs (175 atoms): 217 to 819 s each on 8 vCPUs (AMD EPYC, Intel Xeon).", "HSE06 saddle search and single point, in our DFT code, 15 runs (175 atoms): 31 to 45 s each on one H100.", "single points in HSE06, DD-PBE0, HISS, with the search for lower states, in our DFT code, 2 runs (175 atoms): 1,376 to 1,927 s each on 16 vCPUs (Intel Xeon).", "HSE06 relaxation and single point, in our DFT code, 2 runs (175 atoms): 856 to 1,835 s each on 16 vCPUs (Intel Xeon).", "the whole cell's rough r²SCAN force constants, by finite differences, in our DFT code, 6 runs (175 atoms): 10,853 to 11,098 s each on 4 vCPUs (AMD EPYC).", "the molecule H₂ in each method, in our DFT code (2 atoms): 179 s on 8 vCPUs (AMD EPYC).", "r²SCAN force constants by finite differences, in our DFT code, 14 runs (175 atoms): 332 to 1,572 s each on 8 vCPUs (AMD EPYC, Intel Xeon)."]}